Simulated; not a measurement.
{"series": "The ions of ReOₙCl2, in the gas", "what_changes": "the number of O ligands, n", "about": "These values are gathered from the members' own records, and the series may have further members that aren't given here. A pair of members is compared in the methods that have both. The methods disagree on it if two put it in opposite orders, each by more than any stated margin, and it's otherwise too close to tell if one is within that margin. Signs are counted likewise. A percentage is null where the mean size is within the margin. Agreement between methods doesn't show that they're right.", "quantities": [{"quantity": "the vertical ionisation energy, in eV", "methods_and_checks": ["Single points in PySCF, in a triple-zeta basis with diffuse functions (quadruple zeta for CCSD(T)), on ωB97X-D3(BJ) structures, with a shared spin–orbit shift and, unless the value is vertical, zero-point energy. A member may never have been made. The check that follows covers only the members that are marked as within it. On 24 measured vertical ionisation energies of transition metals' compounds (d⁰ and d¹⁰ halides and oxides, metallocenes and two carbonyls), ωB97M-V is off by a mean of 0.22 eV (2.3%), which passes the limit of 5% that was set beforehand, as do its trends."], "members": [{"member": "ReCl2", "ωB97M-V": 9.49, "PBE0-D3(BJ)": 9.37, "r²SCAN-D4": 9.18, "B2GP-PLYP-D3(BJ)": 9.36, "CCSD(T)": 9.43}, {"member": "ReOCl2", "ωB97M-V": 9.24, "PBE0-D3(BJ)": 9.01, "r²SCAN-D4": 8.89, "B2GP-PLYP-D3(BJ)": 9.16, "CCSD(T)": 9.12}, {"member": "ReO2Cl2", "note": "ωB97M-V is 0.37 eV from CCSD(T) for this value, so the main value is unsure.", "ωB97M-V": 9.54, "PBE0-D3(BJ)": 9.34, "r²SCAN-D4": 9.05, "B2GP-PLYP-D3(BJ)": 8.92, "CCSD(T)": 9.17}], "agreement": {"margin": 0.05, "all methods": {"on_each_member's_sign": {"agree": 3, "disagree": 0}, "on_each_pair's_order": {"agree": 1, "disagree": 1, "too_close_to_tell": 1}}, "PBE0-D3(BJ) against ωB97M-V": {"on_each_member's_sign": {"agree": 3, "disagree": 0}, "on_each_pair's_order": {"agree": 2, "disagree": 0, "too_close_to_tell": 1}, "mean_difference": -0.183, "mean_absolute_difference_as_percent_of_the_mean_size": 1.9, "mean_absolute_difference_in_changes_between_members_as_percent_of_their_mean_size": 36.7}, "r²SCAN-D4 against ωB97M-V": {"on_each_member's_sign": {"agree": 3, "disagree": 0}, "on_each_pair's_order": {"agree": 2, "disagree": 0, "too_close_to_tell": 1}, "mean_difference": -0.383, "mean_absolute_difference_as_percent_of_the_mean_size": 4.1, "mean_absolute_difference_in_changes_between_members_as_percent_of_their_mean_size": 60.0}, "B2GP-PLYP-D3(BJ) against ωB97M-V": {"on_each_member's_sign": {"agree": 3, "disagree": 0}, "on_each_pair's_order": {"agree": 1, "disagree": 1, "too_close_to_tell": 1}, "mean_difference": -0.277, "mean_absolute_difference_as_percent_of_the_mean_size": 2.9, "mean_absolute_difference_in_changes_between_members_as_percent_of_their_mean_size": 180.0}, "CCSD(T) against ωB97M-V": {"on_each_member's_sign": {"agree": 3, "disagree": 0}, "on_each_pair's_order": {"agree": 1, "disagree": 0, "too_close_to_tell": 2}, "mean_difference": -0.183, "mean_absolute_difference_as_percent_of_the_mean_size": 1.9, "mean_absolute_difference_in_changes_between_members_as_percent_of_their_mean_size": 103.3}}}, {"quantity": "the adiabatic ionisation energy, in eV", "methods_and_checks": ["Single points in PySCF, in a triple-zeta basis with diffuse functions (quadruple zeta for CCSD(T)), on ωB97X-D3(BJ) structures, with a shared spin–orbit shift and, unless the value is vertical, zero-point energy. A member may never have been made. Each ion has the lowest form that any start reached. Other isomers weren't searched for, and may lie lower. The check that follows covers only the members that are marked as within it. On 23 measured adiabatic ionisation energies of transition metals' compounds (small oxides, carbonyls, Cp compounds and three monofluorides), ωB97M-V is off by a mean of 0.22 eV (2.9%), which passes the limit of 5% that was set beforehand, as do its trends."], "members": [{"member": "ReCl2", "ωB97M-V": 8.88, "PBE0-D3(BJ)": 8.82, "r²SCAN-D4": 8.68, "B2GP-PLYP-D3(BJ)": 8.8, "CCSD(T)": 8.98}, {"member": "ReOCl2", "note": "The methods disagree on the spin of ReOCl2⁺: the singlet is lower in B2GP-PLYP-D3(BJ), by up to 0.06 eV. The relaxed ReOCl2⁺ is taken as the triplet in every method.", "ωB97M-V": 9.18, "PBE0-D3(BJ)": 8.95, "r²SCAN-D4": 8.84, "B2GP-PLYP-D3(BJ)": 9.1, "CCSD(T)": 9.09}, {"member": "ReO2Cl2", "ωB97M-V": 9.03, "PBE0-D3(BJ)": 8.84, "r²SCAN-D4": 8.62, "B2GP-PLYP-D3(BJ)": 8.57, "CCSD(T)": 8.8}], "agreement": {"margin": 0.05, "all methods": {"on_each_member's_sign": {"agree": 3, "disagree": 0}, "on_each_pair's_order": {"agree": 2, "disagree": 1}}, "PBE0-D3(BJ) against ωB97M-V": {"on_each_member's_sign": {"agree": 3, "disagree": 0}, "on_each_pair's_order": {"agree": 2, "disagree": 0, "too_close_to_tell": 1}, "mean_difference": -0.16, "mean_absolute_difference_as_percent_of_the_mean_size": 1.8, "mean_absolute_difference_in_changes_between_members_as_percent_of_their_mean_size": 56.7}, "r²SCAN-D4 against ωB97M-V": {"on_each_member's_sign": {"agree": 3, "disagree": 0}, "on_each_pair's_order": {"agree": 2, "disagree": 1}, "mean_difference": -0.317, "mean_absolute_difference_as_percent_of_the_mean_size": 3.5, "mean_absolute_difference_in_changes_between_members_as_percent_of_their_mean_size": 70.0}, "B2GP-PLYP-D3(BJ) against ωB97M-V": {"on_each_member's_sign": {"agree": 3, "disagree": 0}, "on_each_pair's_order": {"agree": 2, "disagree": 1}, "mean_difference": -0.207, "mean_absolute_difference_as_percent_of_the_mean_size": 2.3, "mean_absolute_difference_in_changes_between_members_as_percent_of_their_mean_size": 126.7}, "CCSD(T) against ωB97M-V": {"on_each_member's_sign": {"agree": 3, "disagree": 0}, "on_each_pair's_order": {"agree": 2, "disagree": 1}, "mean_difference": -0.0733, "mean_absolute_difference_as_percent_of_the_mean_size": 1.6, "mean_absolute_difference_in_changes_between_members_as_percent_of_their_mean_size": 110.0}}}, {"quantity": "the adiabatic electron affinity, in eV", "methods_and_checks": ["Single points in PySCF, in a triple-zeta basis with diffuse functions (quadruple zeta for CCSD(T)), on ωB97X-D3(BJ) structures, with a shared spin–orbit shift and, unless the value is vertical, zero-point energy. A member may never have been made. Each ion has the lowest form that any start reached. Other isomers weren't searched for, and may lie lower. The check that follows covers only the members that are marked as within it. On 36 measured adiabatic electron affinities of transition metals' compounds (mostly oxides and carbonyls, with only two halides), ωB97M-V is off by a mean of 0.20 eV (9.8%), which passes the limit of 12% that was set beforehand, as do its trends."], "members": [{"member": "ReCl2", "ωB97M-V": 2.44, "PBE0-D3(BJ)": 2.05, "r²SCAN-D4": 1.93, "B2GP-PLYP-D3(BJ)": 2.3, "CCSD(T)": 2.24}, {"member": "ReOCl2", "ωB97M-V": 1.97, "PBE0-D3(BJ)": 1.86, "r²SCAN-D4": 1.73, "B2GP-PLYP-D3(BJ)": 1.91, "CCSD(T)": 2.02}, {"member": "ReO2Cl2", "ωB97M-V": 3.03, "PBE0-D3(BJ)": 2.76, "r²SCAN-D4": 2.56, "B2GP-PLYP-D3(BJ)": 2.75, "CCSD(T)": 2.91}], "agreement": {"margin": 0.05, "all methods": {"on_each_member's_sign": {"agree": 3, "disagree": 0}, "on_each_pair's_order": {"agree": 3, "disagree": 0}}, "PBE0-D3(BJ) against ωB97M-V": {"on_each_member's_sign": {"agree": 3, "disagree": 0}, "on_each_pair's_order": {"agree": 3, "disagree": 0}, "mean_difference": -0.257, "mean_absolute_difference_as_percent_of_the_mean_size": 10.3, "mean_absolute_difference_in_changes_between_members_as_percent_of_their_mean_size": 26.4}, "r²SCAN-D4 against ωB97M-V": {"on_each_member's_sign": {"agree": 3, "disagree": 0}, "on_each_pair's_order": {"agree": 3, "disagree": 0}, "mean_difference": -0.407, "mean_absolute_difference_as_percent_of_the_mean_size": 16.4, "mean_absolute_difference_in_changes_between_members_as_percent_of_their_mean_size": 25.5}, "B2GP-PLYP-D3(BJ) against ωB97M-V": {"on_each_member's_sign": {"agree": 3, "disagree": 0}, "on_each_pair's_order": {"agree": 3, "disagree": 0}, "mean_difference": -0.16, "mean_absolute_difference_as_percent_of_the_mean_size": 6.5, "mean_absolute_difference_in_changes_between_members_as_percent_of_their_mean_size": 20.8}, "CCSD(T) against ωB97M-V": {"on_each_member's_sign": {"agree": 3, "disagree": 0}, "on_each_pair's_order": {"agree": 3, "disagree": 0}, "mean_difference": -0.09, "mean_absolute_difference_as_percent_of_the_mean_size": 5.0, "mean_absolute_difference_in_changes_between_members_as_percent_of_their_mean_size": 23.6}}}, {"quantity": "the peak of the total cross section for ionisation by electrons, in Å²", "methods_and_checks": ["The binary-encounter-Bethe (BEB) model, on PySCF's Hartree–Fock orbitals with its threshold moved to DFT's ionisation energy, or on G₀W₀'s levels from ωB97X-D3(BJ). Both have core potentials beyond Ne. On 1 measured peak cross section of a transition metal's compound, BEB on Hartree–Fock's levels is off by 0.30 Å² (2.0%), but that is too few to judge."], "members": [{"member": "ReCl2", "BEB on Hartree–Fock's levels": 11.3, "BEB on G₀W₀'s levels": 12.8}, {"member": "ReOCl2", "BEB on Hartree–Fock's levels": 11.2, "BEB on G₀W₀'s levels": 13.2}, {"member": "ReO2Cl2", "BEB on Hartree–Fock's levels": 11.6, "BEB on G₀W₀'s levels": 13.8}], "agreement": {"BEB on G₀W₀'s levels against BEB on Hartree–Fock's levels": {"on_each_member's_sign": {"agree": 3, "disagree": 0}, "on_each_pair's_order": {"agree": 2, "disagree": 1}, "mean_difference": 1.9, "mean_absolute_difference_as_percent_of_the_mean_size": 16.7, "mean_absolute_difference_in_changes_between_members_as_percent_of_their_mean_size": 175.0}}}, {"quantity": "the mean static electronic polarisability, in Å³", "methods_and_checks": ["ωB97M-V without its VV10 term, in PySCF, with all electrons in x2c-TZVPPall and diffuse functions. The polarisability is the electronic part alone, from the dipole in small static fields. The check that follows covers only the members that are marked as within it. On 16 measured polarisabilities (of hydrides, halides, three metallocenes and OsO4), ωB97M-V is off by a mean of 0.31 Å³ (3.6%), which passes the limit of 6% that was set beforehand, as do its trends."], "members": [{"member": "ReCl2", "ωB97M-V": 10.3}, {"member": "ReOCl2", "ωB97M-V": 10.5}, {"member": "ReO2Cl2", "ωB97M-V": 10.6}]}]}